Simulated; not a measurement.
{"formula": "TlLaIn2Cl6", "space_group": "R3", "property": "Bader charges", "method": {"name": "r²SCAN+rVV10, with Bader's analysis of the density", "program": "our DFT code", "known_error": "In our tests on over 100 crystals, our DFT code's and VASP's mean charges of an element differed by 0.01 e in the median, and by about 0.3 e at most, in perchlorates, where our DFT code's match a calculation with all the electrons."}, "notes": ["A Bader charge is not an oxidation state: in a salt it's usually smaller, and in an alloy it also counts how the atoms share the space.", "Our own script averages the atoms' charges, and gives any maximum of the density on a bond between two like atoms of a non-metal or metalloid to those atoms.", "The values leave out spin–orbit coupling.", "The remaining notes are on the crystal's structure and ground state.", "Without spin–orbit coupling, the gap in r²SCAN+rVV10 of a halide of Tl or Pb is typically about 10% too narrow.", "With spin–orbit coupling a gap in r²SCAN+rVV10 is usually too narrow, so it needn't be nearer the real one than the gap without."], "caution": "The crystal's structure or ground state is in some doubt; see the notes after the results.", "structure": {"cell": {"a": 8.078, "c": 16.507}, "sites": [["Tl", "3a", 0, 0, 0], ["La", "3a", 0, 0, 0.467], ["In", "3a", 0, 0, 0.222], ["In", "3a", 0, 0, 0.7432], ["Cl", "9b", -0.0163, 0.5884, 0.1993], ["Cl", "9b", 0.0796, 0.4159, 0.0164]], "relaxed_in": "r²SCAN+rVV10", "starting_structure": "a calculated one from the Alexandria database"}, "values": {"mean_charges_e": {"Tl": 0.74, "La": 2.1, "In": 0.8, "Cl": -0.74}, "mean_basin_volumes_Å3": {"Tl": 31.9, "La": 21.7, "In": 31.8, "Cl": 32.3}}, "ground_state": {"method": "r²SCAN+rVV10", "program": "our DFT code", "energy_above_hull_meV_per_atom": 89, "magnetic_order": "none"}, "notes_on_the_results": {"notes": ["The remaining notes are on the crystal's structure and ground state.", "The crystal's relaxation moved far from the starting structure."]}, "run_times": {"this_property": ["Our DFT code, r²SCAN+rVV10 single point with Bader charges (10 atoms, 5×5×5 k-mesh): 36 s on 4 vCPUs (Intel Xeon)."]}}